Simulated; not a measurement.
{"formula": "PrPmV2O8", "space_group": "I-4m2", "property": "refractive index and optical absorption", "method": {"name": "r²SCAN by independent particles, moved to HSE06's gap, without excitons, local fields, phonons or spin–orbit coupling", "program": "our DFT code", "known_error": "We have no test with 4f electrons held in the core, and in our tests on 54 other crystals with direct gaps over 1.2 eV, it missed the refractive index measured below the gap by 3% on average."}, "notes": ["The 4f electrons of Pr and Pm are held in the core, so every transition from or to them is missing, and the real crystal can absorb light below these onsets.", "The onsets share the error of HSE06's gap. In our tests on 35 oxides of early transition metals to which it gave over 4 eV, HSE06's gap was always wider than the measured one, mostly an edge of absorption, by 1.0 eV on average.", "The remaining notes are on the crystal's structure and ground state.", "Pr and Pm are calculated as trivalent, with their 4f electrons held in the core, so those moments and levels are left out. Their PAW files are pslibrary's, regenerated with an added f projector that was set by agreement with VASP.", "Pr's filled 4f level can really lie above the anions' bands, and narrow the gap greatly.", "The gap in r²SCAN is usually too narrow, unless a real 4f level lies inside it."], "values": {"refractive_index_at_long_wavelengths": 2.0, "electronic_permittivity": 4.01, "refractive_index_at_589_nm": 2.05, "refractive_index_at_589_nm_by_polarisation": {"across c": 1.99, "along c": 2.17}, "birefringence_at_long_wavelengths": 0.162, "birefringence_at_589_nm": 0.176, "abbe_number": 29, "onset_of_direct_absorption_at_1_per_μm_eV": 4.81, "onset_above_band_gap_eV": 0.29, "onset_of_direct_absorption_at_10_per_μm_eV": 5.23, "direct_absorption_at_589_nm_per_μm": 0, "efficiency_of_an_ideal_solar_cell_0.5_μm_thick_by_direct_absorption_percent": 0.0}, "structure": {"cell": {"a": 7.365, "c": 6.44}, "sites": [["Pr", "2a", 0, 0, 0], ["Pm", "2c", 0, 0.5, 0.25], ["V", "2b", 0, 0, 0.5], ["V", "2d", 0, 0.5, 0.75], ["O", "8i", 0.1806, 0, 0.667], ["O", "8i", 0.3222, 0, 0.0796]], "relaxed_in": "r²SCAN", "starting_structure": "a calculated one from the Alexandria database"}, "ground_state": {"method": "r²SCAN", "program": "our DFT code", "energy_above_hull_meV_per_atom": 2, "magnetic_order_without_4f_moments": "none"}, "notes_on_the_results": {"notes": ["Every transition is moved up by 1.14 eV, which makes the least direct gap 4.52 eV, as in HSE06. That is also its band gap.", "The transition across r²SCAN's least direct gap, at Γ, is forbidden or nearly so: its Kane energy 2|p|²/m is under 0.01 eV. The first transition at that point whose mean Kane energy is 1 eV or more lies 0.37 eV higher.", "Some polarisation reaches 1 per μm at 4.80 eV, and at 4.89 eV all of them do, a spread of 0.09 eV. By axis, it is first reached at 4.80 eV across c and 4.89 eV along c.", "Up to 12 eV, the mean ε₂, smoothed by 0.1 eV, has peaks of 5.7 at 5.7 eV, 3.7 at 6.4 eV, 6.3 at 8.1 eV and 5.2 at 10.1 eV."]}, "run_times": {"this_property": ["Our DFT code, HSE06 single point with band energies (12 atoms, 3×3×3 k-mesh, bands at 5 k-points): 59 s on 16 vCPUs (Intel Xeon).", "Our DFT code, r²SCAN single point with independent-particle optics (12 atoms, 5×5×5 k-mesh, 106 bands, k·p interpolation between the k-points): 61 s on 4 vCPUs (Intel Xeon).", "Our DFT code, r²SCAN single point with independent-particle optics (12 atoms, 5×5×5 k-mesh, 1 k-point for the optics, 40 empty bands): 23 s on 4 vCPUs (Intel Xeon).", "Together these used 21 vCPU-minutes."]}}